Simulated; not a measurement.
{"formula": "Sc8P3Se4S", "space_group": "R-3m", "property": "plasma frequency and Fermi velocity", "method": {"name": "r²SCAN", "program": "The DFT code and BoltzTraP2 26.3.1", "known_error": "In our tests on 28 metals, its plasma frequencies missed the measured ones by 13% in the median and were mostly too high, most of all in the magnets Fe and FeSn, at 1.7 and 2.6 times the measured."}, "caution": "Some of these results are doubtful; see the notes after them.", "structure": {"cell": {"a": 7.562, "c": 18.878}, "sites": [["Sc", "6c", 0, 0, 0.2417], ["Sc", "18h", 0.1641, 0.8359, 0.0917], ["P", "9d", 0.5, 0, 0.5], ["Se", "3a", 0, 0, 0], ["Se", "9e", 0.5, 0, 0], ["S", "3b", 0, 0, 0.5]], "relaxed_in": "r²SCAN", "starting_structure": "a calculated one from the Alexandria database"}, "values": {"plasma_frequency_eV": null, "rms_fermi_velocity_1e5_m_per_s": null, "resistivity_times_mean_free_path_1e-16_ohm_m2": null}, "ground_state": {"method": "r²SCAN", "program": "dft", "energy_above_hull_meV_per_atom": 11, "magnetic_order": "none"}, "notes_on_the_results": {"notes": ["The sums over the Fermi surface are at 300 K, without spin–orbit coupling. The plasma frequency is Drude's, unscreened. All electrons are taken to have one mean free path λ, which isn't calculated. Correlations that make electrons heavier are left out. The figures below failed a check, so they are only a guide, and aren't given as values.", "The plasma frequency is 4.09 eV in the ab plane and 3.01 along c, with a root mean square of 3.76. The root-mean-square velocity is 5.12 × 10⁵ m/s. On their own k-mesh, these sums have 0.40 states per eV and atom at the Fermi level.", "The resistivity times λ is 16.3 × 10⁻¹⁶ Ω m² in the ab plane and 28.0 along c, with a harmonic mean of 18.9.", "These figures fail our check of the slopes at some points, where the interpolated ones are about 7% too shallow."]}, "run_times": {"this_property": ["r²SCAN single point with band energies, 21 runs (16 atoms, 196 k-points): from 7 s (bands at 32 k-points) to 1.7 min (bands at 1,490 k-points) on 16 vCPUs (AMD EPYC), summing to 21 min.", "BoltzTraP2, band interpolation and Boltzmann transport, 5 runs (16 atoms, 6 bands): from 4 s (32 irreducible k-points) to 10 s (1,313 irreducible k-points) on 4 vCPUs (AMD EPYC), summing to 27 s.", "BoltzTraP2, band interpolation and Boltzmann transport, 2 runs (16 atoms, 6 bands): 2.1 min (3,588 irreducible k-points) and 8.1 min (10,425 irreducible k-points) on 32 vCPUs (AMD EPYC).", "Together these used 11 vCPU-hours."]}}